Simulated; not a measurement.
{"property": "formation energy and charge levels of a defect in a 2D semiconductor or insulator", "host": "monolayer MoSe₂ (2H)", "formula": "MoSe2", "defect": "Pt on a site of Mo beside O on a site of Se", "symbol": "Pt_Mo–O_Se", "series": ["Atoms on a site of Mo, beside O on a site of Se, in monolayer MoSe₂, with what is put in changing", "Monolayers with Pt on the site of a cation beside O on the site of an anion, with the host changing"], "method": "Plane-wave PAW DFT in our DFT code, on a free-standing monolayer that repeats only in its plane, with no symmetry and no vibrations. r²SCAN+rVV10 made 97 rough relaxations in a cell of 48 sites at one k-point, from different sites, remade bonds, random moves and net spins, and from the lowest neutral shapes among 120 relaxations in a learned potential. The search had no starts from the learned potential PET-MAD. In 3,051 other cases its starts gave a neutral form over 0.1 eV (4% of a typical gap) below the other first starts' in 1.0%, and such a form of another defect in 2.4%. That test covered only neutral states. r²SCAN+rVV10 relaxed the lowest few at each charge in the main cell of 108 sites at Γ, and HSE06, which has no dispersion here, relaxed the lowest few of those, and each charge's shape at the next. r²SCAN+rVV10 also tried HSE06's lowest. rev-vdW-DF2 relaxed only r²SCAN+rVV10's lowest, or failing that HSE06's. Each of these three functionals has its own lattice, which is held. Forces were brought under 0.025 eV/Å. The charges from −2 to +2 were tried. The screened hybrid is a single point on HSE06's structure. It is r²SCAN with a share of exact exchange that follows the sheet's calculated screening, from 6% at short range to 100% at long range. Spin–orbit coupling is only in the values that name it, which are single points with any moment along the normal. Each listed charge's lowest state in the main cell was tested by our DFT code's search for lower electronic states. A charged cell is corrected to a lone defect by our own form of the dielectric-slab correction (after Komsa and others, Phys. Rev. X 4, 031044), with r²SCAN+rVV10's static polarisabilities and the far atoms' potentials. The large cell has 243 sites.", "lab_check_and_known_error": "This kind missed its lab check for levels, sites and ionisation energies, and passed it for the type of doping. The levels were measured by tunnelling in Mo and W dichalcogenides on substrates, while these sheets are free, and are themselves uncertain by 0.1 to 0.35 eV. With spin–orbit shifts added, HSE06's one-electron levels missed 21 measured depths by 0.30 eV on average (14% of the gap, against a mark of 10%), mostly by being shallower, and ordered 87% of clearly different pairs rightly. Its charge transition levels missed 12 by 0.29 eV (15%), the screened hybrid's by 0.27 (14%), and both ordered only 55% rightly. HSE06 had the measured type of doping in 24 of 26 cases, and the site, shape or spin in 10 of 14, some of them measured on thicker crystals, and two hosts' ionisation energies missed by 3% on average. Before doubtful measurements were set aside those were 25 of 29, 10 of 15 and, for three hosts, 6%. No formation energy was checked against a measurement. In r²SCAN+rVV10, and mostly in Mo and W dichalcogenides, a cell about twice as large moved formation energies and levels by 0.02 eV on average (under 1% of the mean energy or gap), though a shallow carrier's can move by 0.2. In that functional VASP repeated 49 formation energies to 0.02 eV on average (0.7% of their mean size), and 99 levels to under 0.01 eV (0.3% of the gap). In 59 cases from across this kind, a search with three times the starts found an HSE06 state that was over 0.1 eV lower (4% of a typical gap) at 10 of 195 charges, by up to 0.85 eV, though at none in a Mo or W dichalcogenide.", "definitions": "A defect counts as named while its guests stay near their sites and no other atom leaves its own by most of a bond. Other defects of the same atoms, such as swaps, weren't searched in full. Charge transition levels are thermodynamic, between the lowest shapes and spins found at each charge, and include the weakly screened energy of charging a sheet in vacuum. Of the band gaps, only the screened hybrid's and G₀W₀'s have that energy too, so a level just beyond another method's edge (a negative depth) can be inside a free sheet's gap. The screened hybrid's depths can be a few tenths of an eV too large, as its gap is mostly wider than G₀W₀'s and lacks spin–orbit coupling. A substrate or a dielectric would narrow the gap, and make donors and acceptors shallower. A carrier spreads over the cell if its mean weight on the outer half of the atoms is over 60% of that on all. A charge that is only such a carrier isn't counted, and a method that doesn't hold a charge has no value for its levels. A defect that is positive at mid-gap acts as a donor, and one that is negative as an acceptor, while a neutral one may still be a deep trap. There two charges are given where a level lies within 0.1 eV, and a neutral defect's spread carrier counts as given up. The screening length is 2π times the in-plane polarisability. One-electron levels are Kohn–Sham eigenvalues above that method's valence band, aligned by the far atoms with no charge correction. They're among the ten bands on either side of the last filled one, less those that spread over the cell. Without spin or spin–orbit coupling each holds two electrons. HSE06's solid reservoirs have r²SCAN+rVV10's cells, which are scaled to its own minimum unless they hold layers, chains or molecules. In a limit that is rich in one of the host's elements, the monolayer sets the other's, and no further compound is considered. A method in which the monolayer is unstable against its elements has no such limits. Heights count from the bent sheet, and nearest atoms are in Å from the defect's middle, with z along the normal. Moments are Hirshfeld's. A small v is a vacancy.", "notes": ["HSE06 suits metals poorly, so its formation energies that rest on metallic Pt are less sure, though the levels don't rest on that. In HSE06, r²SCAN+rVV10 and rev-vdW-DF2 that metal has a cohesion of about 4.9, 6.1 and 5.9 eV an atom.", "Pt_Mo–O_Se(0) is counted, in r²SCAN+rVV10 and the runs that start from it, with a net spin of 2 μB (but nearer 0 with spin–orbit coupling, where it's free).", "Pt_Mo–O_Se(0) has another spin within 0.05 eV in HSE06, so its spin is undecided.", "Pt_Mo–O_Se(0) has opposed moments in HSE06, which favours them, so it may be a broken-symmetry stand-in for the true spin state. Its largest moment is 0.4 μB there, and 0.5 in r²SCAN+rVV10.", "Pt_Mo–O_Se(0) ended with other moments in r²SCAN+rVV10 with spin–orbit coupling than it started with.", "Pt_Mo–O_Se(-1) has opposed moments in HSE06, which favours them, so it may be a broken-symmetry stand-in for the true spin state. Its largest moment is 0.7 μB there, and 0.5 in r²SCAN+rVV10.", "Pt_Mo–O_Se(-2) has opposed moments in HSE06, which favours them, so it may be a broken-symmetry stand-in for the true spin state. Its largest moment is 0.7 μB there, and 0.0 in r²SCAN+rVV10, where a search found a state only 10 meV lower, probably with moments."], "host_values": {"lattice_constants_Å": {"HSE06": [3.281], "r²SCAN+rVV10": [3.304], "rev-vdW-DF2": [3.304]}, "bonds_in_HSE06_Å": {"Mo–Se": [2.51]}, "band_gap_eV": {"HSE06": 1.98, "screened hybrid": 2.44, "r²SCAN+rVV10": 1.57, "rev-vdW-DF2": 1.49, "r²SCAN+rVV10 with spin–orbit coupling": 1.46, "G₀W₀ from r²SCAN, on HSE06's structure": 2.18}, "valence_band_from_the_vacuum_eV": {"HSE06": -5.72, "screened hybrid": -5.99, "r²SCAN+rVV10": -5.58, "rev-vdW-DF2": -5.53, "r²SCAN+rVV10 with spin–orbit coupling": -5.48}, "static_screening_length_in_r²SCAN+rVV10_Å": 49.5, "carriers_trapped_by_the_perfect_sheet": {"about": "In the same cells and methods, the sheet with no defect was searched for a pair of holes or of electrons that traps itself, from joined atoms and broken bonds, and in HSE06 for a single carrier, from a few distortions. A positive depth means that they are lower trapped than in the band, and a negative one that the state is metastable. No barrier to trapping was calculated, and none of this was checked against a measurement.", "states": [{"carriers": "an electron", "structure_in_HSE06": "No bond is made or broken. The largest moment is 0.53 μB, on Mo.", "transition": "(0/-1)", "below_the_conduction_band_eV": {"HSE06": -0.29, "screened hybrid": -0.07}}]}, "formation_energy_eV_per_formula_unit": {"HSE06": -2.31, "r²SCAN+rVV10": -2.05, "rev-vdW-DF2": -1.85}}, "formation_energy_when_neutral_eV": {"caution": "Some of these results are doubtful; see the notes after them.", "from fcc Pt, O₂ gas, bcc Mo and solid Se (P3_121)": {"HSE06": 2.47, "r²SCAN+rVV10": 2.12, "rev-vdW-DF2": 2.03, "r²SCAN+rVV10 in the large cell": 2.13}, "on the two limits": "They are lower bounds, since a guest's own compounds with the host's elements may form first, which can raise them by several eV.", "Mo-rich, with Pt from fcc Pt and O from O₂ gas": {"HSE06": 1.31, "r²SCAN+rVV10": 1.1, "rev-vdW-DF2": 1.1}, "Se-rich, with Pt from fcc Pt and O from O₂ gas": {"HSE06": 0.16, "r²SCAN+rVV10": 0.08, "rev-vdW-DF2": 0.18}, "notes_on_the_results": {"caution": ["At the charge 0, r²SCAN+rVV10 has another shape or spin than HSE06, and rev-vdW-DF2 starts from that."]}}, "energy_to_part_it_into_its_two_neutral_defects_eV": {"HSE06": 0.26, "r²SCAN+rVV10": 0.19, "rev-vdW-DF2": 0.13}, "charge_with_the_Fermi_level_at_mid_gap": {"HSE06": "0", "screened hybrid": "0", "r²SCAN+rVV10": "0", "rev-vdW-DF2": "0"}, "charges_stable_within_the_gap": {"HSE06": [1, 0, -1], "screened hybrid": [1, 0, -1]}, "charge_transition_levels": [{"transition": "(+2/+1)", "from_the_vacuum_eV": {"HSE06": -6.2, "screened hybrid": -6.18, "r²SCAN+rVV10": -6.19, "rev-vdW-DF2": -6.14, "r²SCAN+rVV10 with spin–orbit coupling": -6.19, "r²SCAN+rVV10 in the large cell": -6.21}, "above_the_valence_band_eV": {"HSE06": -0.48, "screened hybrid": -0.2, "r²SCAN+rVV10": -0.61, "rev-vdW-DF2": -0.61, "r²SCAN+rVV10 with spin–orbit coupling": -0.71, "r²SCAN+rVV10 in the large cell": -0.63}, "below_the_conduction_band_eV": {"HSE06": 2.45, "screened hybrid": 2.63, "r²SCAN+rVV10": 2.18, "rev-vdW-DF2": 2.1, "r²SCAN+rVV10 with spin–orbit coupling": 2.17, "r²SCAN+rVV10 in the large cell": 2.2}}, {"transition": "(+1/0)", "caution": "Some of these results are doubtful; see the notes after them.", "from_the_vacuum_eV": {"HSE06": -5.25, "screened hybrid": -5.26, "r²SCAN+rVV10": -5.26, "rev-vdW-DF2": -5.18, "r²SCAN+rVV10 with spin–orbit coupling": -5.28, "r²SCAN+rVV10 in the large cell": -5.26}, "above_the_valence_band_eV": {"HSE06": 0.47, "screened hybrid": 0.73, "r²SCAN+rVV10": 0.32, "rev-vdW-DF2": 0.35, "r²SCAN+rVV10 with spin–orbit coupling": 0.2, "r²SCAN+rVV10 in the large cell": 0.32}, "below_the_conduction_band_eV": {"HSE06": 1.5, "screened hybrid": 1.71, "r²SCAN+rVV10": 1.25, "rev-vdW-DF2": 1.14, "r²SCAN+rVV10 with spin–orbit coupling": 1.26, "r²SCAN+rVV10 in the large cell": 1.25}, "notes_on_the_results": {"caution": ["At the charge 0, r²SCAN+rVV10 has another shape or spin than HSE06, and rev-vdW-DF2 starts from that."]}}, {"transition": "(0/-1)", "caution": "Some of these results are doubtful; see the notes after them.", "from_the_vacuum_eV": {"HSE06": -4.4, "screened hybrid": -4.35, "r²SCAN+rVV10": -4.43, "rev-vdW-DF2": -4.51, "r²SCAN+rVV10 with spin–orbit coupling": -4.4, "r²SCAN+rVV10 in the large cell": -4.44}, "above_the_valence_band_eV": {"HSE06": 1.33, "screened hybrid": 1.63, "r²SCAN+rVV10": 1.15, "rev-vdW-DF2": 1.03, "r²SCAN+rVV10 with spin–orbit coupling": 1.08, "r²SCAN+rVV10 in the large cell": 1.14}, "below_the_conduction_band_eV": {"HSE06": 0.65, "screened hybrid": 0.8, "r²SCAN+rVV10": 0.42, "rev-vdW-DF2": 0.47, "r²SCAN+rVV10 with spin–orbit coupling": 0.38, "r²SCAN+rVV10 in the large cell": 0.43}, "notes_on_the_results": {"caution": ["At the charge 0, r²SCAN+rVV10 has another shape or spin than HSE06, and rev-vdW-DF2 starts from that."]}}, {"transition": "(-1/-2)", "from_the_vacuum_eV": {"HSE06": -3.44, "screened hybrid": -3.39, "r²SCAN+rVV10": -3.41, "rev-vdW-DF2": -3.5, "r²SCAN+rVV10 with spin–orbit coupling": -3.41, "r²SCAN+rVV10 in the large cell": -3.42}, "above_the_valence_band_eV": {"HSE06": 2.28, "screened hybrid": 2.6, "r²SCAN+rVV10": 2.17, "rev-vdW-DF2": 2.04, "r²SCAN+rVV10 with spin–orbit coupling": 2.07, "r²SCAN+rVV10 in the large cell": 2.16}, "below_the_conduction_band_eV": {"HSE06": -0.31, "screened hybrid": -0.16, "r²SCAN+rVV10": -0.6, "rev-vdW-DF2": -0.54, "r²SCAN+rVV10 with spin–orbit coupling": -0.61, "r²SCAN+rVV10 in the large cell": -0.59}, "notes_on_the_results": {"caution": ["In HSE06 and the screened hybrid the perfect sheet's own level for trapped electrons is deeper than this one or within 0.2 eV of it, so in this step the defect holds them little better, if at all."]}}], "agreement_of_the_methods": "HSE06, r²SCAN+rVV10 and rev-vdW-DF2 agree on the sign of the formation energy from the elements, and span 0.44 eV, or 18% of the largest. HSE06, screened hybrid, r²SCAN+rVV10 and rev-vdW-DF2 agree on its charge at mid-gap. From the vacuum, the 4 functionals' (+2/+1) levels span 0.06 eV, or 3% of HSE06's gap. From the vacuum, the 4 functionals' (+1/0) levels span 0.08 eV, or 4% of HSE06's gap. From the vacuum, the 4 functionals' (0/-1) levels span 0.16 eV, or 8% of HSE06's gap. From the vacuum, the 4 functionals' (-1/-2) levels span 0.11 eV, or 6% of HSE06's gap.", "states": [{"charge": 2, "method": "HSE06", "net_spin_μB": 0, "structure": "One Pt lies 0.29 Å along the normal and 0.36 Å sideways from a site of Mo, with 5 Se at 2.43 (×2), 2.50 (×2) and 2.59 Å and 4 Mo at 3.03 (×2), 3.31 and 3.33 Å. One O lies 0.52 Å inwards and 0.44 Å sideways from a site of Se, with 2 Mo at 1.94 Å. The two sites are 2.51 Å apart. The Pt and the O are 3.07 Å apart.", "Bader_charges_e": ["Pt -0.13", "O -1.03"], "one_electron_levels_in_the_gap_eV": {"HSE06": ["0.81: empty, 59% on Mo, 32% on Se, 7% on Pt", "1.10: empty, 59% on Mo, 30% on Se, 8% on Pt", "1.33: empty, 49% on Mo, 36% on Se, 14% on Pt", "1.79: empty, 63% on Mo, 29% on Se, 7% on Pt", "1.89: empty, 52% on Se, 30% on Mo, 18% on Pt"], "r²SCAN+rVV10 with spin–orbit coupling": ["0.32 (×2): empty", "0.59 (×2): empty", "0.85 (×2): empty", "1.24 (×2): empty", "1.33 (×2): empty"]}, "charge_correction_eV": 2.82, "nearest_atoms": ["Pt 0.00 -1.35 -0.36", "O 0.00 1.35 1.10", "Mo 1.50 1.94 0.03", "Mo -1.50 1.93 0.02", "Se 1.59 -1.90 1.48", "Se -1.60 -1.90 1.48", "Se -1.80 -2.03 -1.84", "Se 1.80 -2.03 -1.84", "Se 0.00 0.87 -1.70", "Se -1.62 3.80 1.68", "Se 1.62 3.80 1.68", "Mo -1.67 -3.86 -0.12", "Mo 1.67 -3.86 -0.12", "Se -3.17 0.91 1.63", "Se 3.17 0.91 1.63", "Mo -3.29 -1.00 -0.06", "Mo 3.29 -1.00 -0.06", "Mo 0.00 4.73 0.00", "Se 0.00 -4.84 -1.74"], "next_states_found": [{"higher_by_eV": {"HSE06": 0.36}, "net_spin_μB": 2, "structure": "One Pt lies 0.28 Å along the normal and 0.46 Å sideways from a site of Mo, with 5 Se at 2.42, 2.45, 2.47, 2.50 and 2.60 Å and 3 Mo at 2.93, 3.01 and 3.20 Å. One O lies 0.54 Å inwards and 0.37 Å sideways from a site of Se, with 2 Mo at 1.83 and 2.03 Å. The two sites are 2.51 Å apart. The Pt and the O are 3.07 Å apart."}]}, {"charge": 1, "method": "HSE06", "net_spin_μB": 1, "structure": "One Pt lies 0.27 Å along the normal and 0.47 Å sideways from a site of Mo, with 5 Se at 2.42, 2.44, 2.46, 2.50 and 2.61 Å and 3 Mo at 2.92, 3.00 and 3.20 Å. One O lies 0.54 Å inwards and 0.39 Å sideways from a site of Se, with 2 Mo at 1.91 and 1.97 Å. The two sites are 2.51 Å apart. The Pt and the O are 3.09 Å apart.", "largest_moments_μB": ["Mo 0.46", "Mo 0.42", "Mo 0.08", "Mo -0.06", "Mo -0.05"], "Bader_charges_e": ["Pt -0.10", "O -1.03"], "one_electron_levels_in_the_gap_eV": {"HSE06": ["0.12: up, filled, 66% on Mo, 29% on Se", "1.21: up, empty, 60% on Mo, 30% on Se, 7% on Pt", "1.46: up, empty, 49% on Mo, 36% on Se, 12% on Pt", "1.80: up, empty, 71% on Mo, 25% on Se", "1.15: down, empty, 61% on Mo, 31% on Se, 6% on Pt", "1.42: down, empty, 57% on Mo, 33% on Se, 8% on Pt", "1.56: down, empty, 52% on Mo, 34% on Se, 12% on Pt"], "r²SCAN+rVV10 with spin–orbit coupling": ["0.10: filled", "0.62: empty", "0.69: empty", "0.86: empty", "0.98: empty", "1.05: empty", "1.29: empty"]}, "charge_correction_eV": 0.71, "nearest_atoms": ["Pt 0.08 -1.37 -0.35", "O -0.08 1.37 1.08", "Mo 1.39 1.97 0.03", "Mo -1.62 2.00 0.02", "Se -1.61 -1.75 1.45", "Se 1.83 -2.01 -1.89", "Se -1.81 -1.90 -1.80", "Se 1.61 -1.90 1.50", "Se -0.09 0.88 -1.68", "Mo 1.67 -3.81 -0.13", "Mo -1.71 -3.76 -0.11", "Se -1.69 3.86 1.68", "Se 1.56 3.85 1.68", "Se 3.10 0.96 1.62", "Mo 3.25 -0.96 -0.07", "Se -3.28 1.00 1.64", "Mo -3.40 -0.87 -0.06", "Mo -0.06 4.79 0.00", "Se -0.05 -4.75 -1.74", "Se -0.04 -4.68 1.54"]}, {"charge": 0, "method": "HSE06", "net_spin_μB": 0, "structure": "One Pt lies 0.27 Å along the normal and 0.56 Å sideways from a site of Mo, with 5 Se at 2.42 (×2), 2.46 (×2) and 2.64 Å and 4 Mo at 2.89 (×2) and 3.44 (×2) Å. One O lies 0.55 Å inwards and 0.34 Å sideways from a site of Se, with 2 Mo at 1.95 Å. The two sites are 2.52 Å apart. The Pt and the O are 3.14 Å apart.", "largest_moments_μB": ["Mo 0.44", "Mo -0.42", "Mo -0.38", "Mo 0.36", "Mo 0.06", "Mo -0.06", "Mo -0.06"], "Bader_charges_e": ["Pt -0.07", "O -1.04"], "one_electron_levels_in_the_gap_eV": {"HSE06": ["0.37: up, filled, 60% on Mo, 31% on Se, 6% on Pt", "1.45: up, empty, 63% on Mo, 31% on Se, 5% on Pt", "1.69: up, empty, 54% on Mo, 33% on Se, 11% on Pt", "0.37: down, filled, 60% on Mo, 31% on Se, 6% on Pt", "1.45: down, empty, 63% on Mo, 30% on Se, 5% on Pt", "1.69: down, empty, 53% on Mo, 33% on Se, 11% on Pt"], "r²SCAN+rVV10 with spin–orbit coupling": ["0.36 (×2): filled", "0.93 (×2): empty", "1.17 (×2): empty"]}, "nearest_atoms": ["Pt 0.00 -1.40 -0.35", "O 0.00 1.40 1.07", "Mo 1.51 2.04 0.03", "Mo -1.51 2.04 0.03", "Se 1.63 -1.74 1.45", "Se -1.64 -1.74 1.46", "Se 0.00 0.89 -1.66", "Se 1.85 -1.87 -1.84", "Se -1.85 -1.87 -1.85", "Mo -1.72 -3.71 -0.12", "Mo 1.72 -3.71 -0.12", "Se -1.62 3.92 1.68", "Se 1.62 3.92 1.68", "Se 3.20 1.06 1.62", "Se -3.20 1.05 1.62", "Mo -3.38 -0.83 -0.07", "Mo 3.38 -0.82 -0.07", "Se 0.00 -4.66 -1.74", "Mo 0.00 4.87 0.01", "Se 0.00 -4.59 1.53"], "next_states_found": [{"higher_by_eV": {"HSE06": 0.03}, "net_spin_μB": 2, "structure": "One Pt lies 0.27 Å along the normal and 0.53 Å sideways from a site of Mo, with 5 Se at 2.42 (×2), 2.46 (×2) and 2.65 Å and 4 Mo at 2.90 (×2) and 3.45 (×2) Å. One O lies 0.55 Å inwards and 0.36 Å sideways from a site of Se, with 2 Mo at 1.94 Å. The two sites are 2.52 Å apart. The Pt and the O are 3.13 Å apart."}, {"higher_by_eV": {"HSE06": 0.06}, "net_spin_μB": 0, "structure": "One Pt lies 0.27 Å along the normal and 0.54 Å sideways from a site of Mo, with 5 Se at 2.42, 2.45 (×2), 2.47 and 2.61 Å and 3 Mo at 2.87, 2.98 and 3.16 Å. One O lies 0.56 Å inwards and 0.34 Å sideways from a site of Se, with 2 Mo at 1.89 and 2.00 Å. The two sites are 2.51 Å apart. The Pt and the O are 3.10 Å apart."}]}, {"charge": -1, "method": "HSE06", "net_spin_μB": 1, "structure": "One Pt lies 0.27 Å along the normal and 0.60 Å sideways from a site of Mo, with 5 Se at 2.43 (×3), 2.45 and 2.66 Å and 2 Mo at 2.86 Å. One O lies 0.56 Å inwards and 0.35 Å sideways from a site of Se, with 2 Mo at 1.93 and 1.95 Å. The two sites are 2.51 Å apart. The Pt and the O are 3.17 Å apart.", "largest_moments_μB": ["Mo 0.66", "Mo 0.65", "Mo -0.36", "Mo -0.30", "Mo 0.10", "Se 0.08", "Pt 0.06"], "Bader_charges_e": ["Pt -0.06", "O -1.03"], "one_electron_levels_in_the_gap_eV": {"HSE06": ["0.01: up, filled, 57% on Mo, 32% on Se, 10% on O", "0.50: up, filled, 59% on Mo, 35% on Se, 5% on Pt", "0.54: up, filled, 59% on Mo, 33% on Se, 6% on Pt", "1.80: up, empty, 51% on Mo, 36% on Se, 12% on Pt", "0.58: down, filled, 66% on Mo, 29% on Se", "1.58: down, empty, 64% on Mo, 23% on Se, 7% on O, 6% on Pt", "1.83: down, empty, 48% on Mo, 41% on Se, 11% on Pt"], "r²SCAN+rVV10 with spin–orbit coupling": ["0.01 (×2): filled", "0.49: filled", "0.62 (×2): filled", "1.15: empty", "1.31 (×2): empty"]}, "charge_correction_eV": 0.73, "nearest_atoms": ["Pt 0.00 -1.42 -0.35", "O 0.00 1.42 1.06", "Mo 1.50 2.07 0.04", "Mo -1.52 2.07 0.03", "Se -1.65 -1.71 1.43", "Se 1.65 -1.71 1.43", "Se -0.01 0.91 -1.64", "Se 1.87 -1.85 -1.84", "Se -1.87 -1.84 -1.84", "Mo 1.73 -3.69 -0.13", "Mo -1.73 -3.69 -0.13", "Se -1.63 3.95 1.69", "Se 1.62 3.95 1.69", "Se 3.20 1.07 1.62", "Se -3.21 1.07 1.62", "Mo 3.43 -0.83 -0.07", "Mo -3.44 -0.83 -0.08", "Se 0.00 -4.64 -1.74", "Mo 0.00 4.90 0.02", "Se 0.00 -4.56 1.52"], "next_states_found": [{"higher_by_eV": {"HSE06": 0.27}, "net_spin_μB": 3, "structure": "One Pt lies 0.28 Å along the normal and 0.55 Å sideways from a site of Mo, with 5 Se at 2.42 (×2), 2.45 (×2) and 2.62 Å and 3 Mo at 2.89, 2.91 and 3.47 Å. One O lies 0.53 Å inwards and 0.41 Å sideways from a site of Se, with 2 Mo at 1.91 and 1.98 Å. The two sites are 2.52 Å apart. The Pt and the O are 3.22 Å apart."}]}, {"charge": -2, "method": "HSE06", "net_spin_μB": 0, "structure": "One Pt lies 0.28 Å along the normal and 0.61 Å sideways from a site of Mo, with 5 Se at 2.42 (×2), 2.44 (×2) and 2.61 Å and 2 Mo at 2.86 Å. One O lies 0.55 Å inwards and 0.35 Å sideways from a site of Se, with 2 Mo at 1.95 Å. The two sites are 2.52 Å apart. The Pt and the O are 3.21 Å apart.", "largest_moments_μB": ["Mo -0.65", "Mo 0.65", "Mo -0.59", "Mo 0.59", "Mo -0.05", "Mo 0.05", "Mo 0.05"], "Bader_charges_e": ["Pt -0.05", "O -1.06"], "one_electron_levels_in_the_gap_eV": {"HSE06": ["0.13: up, filled, 54% on Mo, 32% on Se, 13% on O", "0.60: up, filled, 60% on Mo, 34% on Se", "0.86: up, filled, 64% on Mo, 26% on Se, 5% on O", "1.93: up, empty, 48% on Mo, 40% on Se, 11% on Pt", "0.13: down, filled, 54% on Mo, 32% on Se, 13% on O", "0.60: down, filled, 60% on Mo, 34% on Se", "0.86: down, filled, 64% on Mo, 26% on Se, 5% on O", "1.93: down, empty, 48% on Mo, 40% on Se, 11% on Pt"], "r²SCAN+rVV10 with spin–orbit coupling": ["0.12 (×2): filled", "0.70 (×2): filled", "1.00 (×2): filled", "1.41 (×2): empty"]}, "charge_correction_eV": 2.91, "nearest_atoms": ["Pt 0.00 -1.43 -0.37", "O 0.00 1.43 1.08", "Mo -1.51 2.10 0.04", "Mo 1.51 2.10 0.03", "Se 0.00 0.86 -1.62", "Se 1.65 -1.69 1.41", "Se -1.65 -1.69 1.41", "Se 1.88 -1.84 -1.84", "Se -1.88 -1.84 -1.84", "Mo 1.73 -3.69 -0.13", "Mo -1.73 -3.69 -0.13", "Se -1.62 3.96 1.70", "Se 1.62 3.96 1.70", "Se 3.21 1.05 1.61", "Se -3.21 1.05 1.61", "Mo -3.47 -0.83 -0.08", "Mo 3.47 -0.83 -0.09", "Se 0.00 -4.63 -1.74", "Mo 0.00 4.91 0.02", "Se 0.00 -4.55 1.51"], "next_states_found": [{"higher_by_eV": {"HSE06": 0.13}, "net_spin_μB": 0, "structure": "One Pt lies 0.75 Å sideways from a site of Mo, with 4 Se at 2.41 Å and 3 Mo at 2.79 (×2) and 3.48 Å. From it, that site's other neighbours are 1 Se at 3.47 Å. One O lies 0.75 Å inwards and 0.30 Å sideways from a site of Se, with 2 Mo at 1.92 Å. The two sites are 2.52 Å apart. The Pt and the O are 3.07 Å apart. Its moments are opposed (a broken-symmetry state), so this isn't a true gap between multiplets."}, {"higher_by_eV": {"HSE06": 0.18}, "net_spin_μB": 0, "structure": "One Pt lies 0.28 Å along the normal and 0.64 Å sideways from a site of Mo, with 5 Se at 2.42 (×4) and 2.64 Å and 2 Mo at 2.84 Å. One O lies 0.58 Å inwards and 0.27 Å sideways from a site of Se, with 2 Mo at 1.96 Å. The two sites are 2.51 Å apart. The Pt and the O are 3.13 Å apart."}]}], "lowest_neutral_shapes_of_the_search": [{"method": "r²SCAN+rVV10, roughly, in the small cell", "above_the_lowest_eV": 0.0, "net_spin_μB": 0, "structure": "One Pt lies 0.26 Å along the normal and 0.57 Å sideways from a site of Mo, with 5 Se at 2.44 (×2), 2.48 (×2) and 2.63 Å and 3 Mo at 2.87, 2.95 and 3.25 Å. One O lies 0.55 Å inwards and 0.35 Å sideways from a site of Se, with 2 Mo at 1.91 and 1.99 Å. The two sites are 2.53 Å apart. The Pt and the O are 3.14 Å apart."}, {"method": "r²SCAN+rVV10, roughly, in the small cell", "above_the_lowest_eV": 0.43, "net_spin_μB": 0, "structure": "One Pt lies 0.38 Å along the normal and 0.68 Å sideways from a site of Mo, with 1 O at 2.14 Å, 4 Se at 2.40, 2.45, 2.47 and 2.61 Å and 3 Mo at 2.73, 2.90 and 3.17 Å. From it, that site's other neighbours are 1 Se at 3.53 Å. One O lies 0.75 Å inwards and 0.23 Å sideways from a site of Se, with 2 Mo at 1.99 and 2.05 Å and 1 Pt at 2.14 Å. The two sites are 2.53 Å apart. The Pt and the O are 2.14 Å apart."}, {"method": "r²SCAN+rVV10, roughly, in the small cell", "above_the_lowest_eV": 0.65, "net_spin_μB": 0, "structure": "One Pt lies 0.12 Å along the normal and 0.67 Å sideways from a site of Mo, with 1 O at 2.13 Å, 4 Se at 2.41, 2.46, 2.48 and 2.65 Å and 3 Mo at 2.73, 2.91 and 3.15 Å. From it, that site's other neighbours are 1 Se at 3.41 Å. One O lies 0.50 Å inwards and 0.41 Å sideways from a site of Se, with 2 Mo at 2.03 and 2.05 Å and 1 Pt at 2.13 Å. The two sites are 2.53 Å apart. The Pt and the O are 2.13 Å apart."}, {"method": "r²SCAN+rVV10, roughly, in the small cell", "above_the_lowest_eV": 1.07, "net_spin_μB": 4, "structure": "One Pt lies 0.15 Å along the normal and 0.60 Å sideways from a site of Mo, with 1 O at 2.13 Å, 5 Se at 2.40, 2.46, 2.48, 2.85 and 2.97 Å and 3 Mo at 2.79, 2.91 and 3.27 Å. One O lies 0.68 Å inwards and 0.20 Å sideways from a site of Se, with 2 Mo at 2.02 and 2.05 Å and 1 Pt at 2.13 Å. The two sites are 2.53 Å apart. The Pt and the O are 2.13 Å apart."}], "run_times": ["r²SCAN+rVV10 single point in our DFT code (48 atoms): 16 s on 4 vCPUs (AMD EPYC).", "r²SCAN+rVV10 rough relaxations of the search, up to eight in turn, in our DFT code, 23 runs (48 atoms): 73 to 1,890 s each on 4 vCPUs (AMD EPYC 9755).", "relaxations with a learned potential, and not DFT (48 atoms): 9 s on one shared H100.", "r²SCAN+rVV10 single point in our DFT code, 7 runs (108 atoms): 47 to 244 s each on 16 vCPUs (AMD EPYC, AMD EPYC 9755).", "r²SCAN+rVV10 relaxation in our DFT code, 14 runs (108 atoms): 155 to 836 s each on 16 vCPUs (AMD EPYC 9755, Intel Xeon 6975P-C, Intel Xeon Platinum 8488C).", "HSE06 single point in our DFT code (108 atoms): 20 s on one H200.", "HSE06 relaxation in our DFT code, 17 runs (108 atoms): 16 to 65 s each on one H100.", "HSE06 search for a lower electronic state in our DFT code, 7 runs (108 atoms): 65 to 232 s each on one H100.", "r²SCAN+rVV10 search for a lower electronic state in our DFT code, 7 runs (108 atoms): 781 to 3,900 s each on 16 vCPUs (AMD EPYC 9755).", "screened hybrid single point in our DFT code (108 atoms): 43 s on one H200.", "screened hybrid single point with a search for a lower electronic state in our DFT code, 5 runs (108 atoms): 62 to 185 s each on one H100.", "rev-vdW-DF2 single point in our DFT code (108 atoms): 37 s on 16 vCPUs (AMD EPYC).", "rev-vdW-DF2 relaxation with a search for a lower electronic state in our DFT code, 5 runs (108 atoms): 140 to 690 s each on 16 vCPUs (AMD EPYC 9755).", "r²SCAN+rVV10 spin–orbit single point in our DFT code (108 atoms): 20 s on one H200.", "r²SCAN+rVV10 spin–orbit single point with a search for a lower electronic state in our DFT code, 5 runs (108 atoms): 28 to 144 s each on one H100.", "r²SCAN+rVV10 single point in our DFT code (243 atoms): 16 s on one H100.", "r²SCAN+rVV10 relaxation in our DFT code, 5 runs (243 atoms): 23 to 47 s each on one H100."]}